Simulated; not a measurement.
{"formula": "CrNbF6", "space_group": "I4/mmm", "property": "band gap", "method": {"name": "HSE06, without phonons or spin–orbit coupling", "program": "dft", "known_error": "In our tests on 44 magnetic insulators of 3d metals, HSE06 missed the measured gap, mostly an edge of absorption, by 0.7 eV on average, and was usually too wide."}, "notes": ["Whether the gap is direct is judged in the zone of the magnetic cell, which is twice as large as the crystal's primitive cell and folds its bands.", "An atomic sphere holds only a third to three quarters of a 4d or 5d ion's spin.", "The remaining notes are on the crystal's structure and ground state.", "A real form can lie above another if it is made at high pressure or temperature. DFT can also misrank two forms, as r²SCAN puts rutile above anatase, and hcp Co above bcc.", "r²SCAN+U can choose the wrong magnetic order, or give one to a crystal that really has none."], "structure": {"cell": {"a": 5.659, "c": 8.59}, "sites": [["Cr", "2a", 0, 0, 0], ["Nb", "2b", 0, 0, 0.5], ["F", "4e", 0, 0, 0.2774], ["F", "8h", 0.2474, 0.2474, 0]], "relaxed_in": "r²SCAN+U (U = 1 eV on Cr)", "starting_structure": "a calculated one from the Materials Project"}, "values": {"band_gap_eV": 2.49, "gap_type": "indirect, but nearly direct", "least_direct_gap_eV": 2.5, "sizes_of_the_largest_moments_within_atomic_spheres_μB": {"Cr": 3.13, "Nb": 0.47}}, "ground_state": {"method": "r²SCAN+U", "program": "dft", "energy_above_hull_meV_per_atom": 41, "band_gap_eV": 0.93, "magnetic_order": "antiferromagnetic"}, "notes_on_the_results": {"notes": ["The remaining notes are on the crystal's structure and ground state.", "Another structure of this formula, one built by analogy with a form of NbVF₆, in space group P-1, lies 9 meV per atom below the crystal."]}, "run_times": {"this_property": ["HSE06 single point with band energies (16 atoms, 32 k-points, bands at 2 k-points, spin-polarised): 2.3 min on 16 vCPUs (AMD EPYC)."]}}